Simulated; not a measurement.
{"formula": "RuPd3Pt4", "space_group": "I4/mmm", "property": "electric field gradients and quadrupole couplings", "method": {"name": "r²SCAN", "program": "our DFT code", "known_error": "These runs use our DFT code's usual PAW data, as the ground state did."}, "notes": ["The gradients are for atoms at rest. Vzz is the tensor's principal value of largest size. A coupling is the size of eQVzz/h, for the isotope's tabulated quadrupole moment Q (Stone, IAEA, INDC(NDS)-0833, 2021). A site's number counts its element's sites in the structure's order.", "Spin–orbit coupling is left out, which can move the gradients at and beside Pt. In our tests it moved some heavy elements' by next to nothing, and Bi's in Bi₂Se₃ by over half.", "We haven't compared a gradient at Pt with measurement, so the known error doesn't cover it.", "The remaining notes are on the crystal's structure and ground state.", "The magnetic orders were compared without spin–orbit coupling, which is strong on Ru, and can change which is lowest.", "r²SCAN can give a metal moments that are too large, or that the real one lacks, and can choose the wrong order."], "caution": "Some of these results are doubtful; see the notes after them.", "values": {"sites": {"Ru": {"Vzz_1e21_V_per_m2": 0.93, "asymmetry": 0.69, "isotope": "101Ru", "quadrupole_coupling_size_MHz": 10.4, "highest_NQR_line_MHz": 2.89}, "Pd1": {"Vzz_1e21_V_per_m2": -2.93, "asymmetry": 0.2, "isotope": "105Pd", "quadrupole_coupling_size_MHz": 46.7, "highest_NQR_line_MHz": 13.9}, "Pd2": {"Vzz_1e21_V_per_m2": 0.74, "asymmetry": 0.15, "isotope": "105Pd", "quadrupole_coupling_size_MHz": 11.9, "highest_NQR_line_MHz": 3.55}, "Pt": {"Vzz_1e21_V_per_m2": -2.51, "asymmetry": 0.85, "Vzz_axis": "at right angles to c"}}}, "structure": {"cell": {"a": 3.906, "c": 15.735}, "sites": [["Ru", "2a", 0, 0, 0], ["Pd", "2b", 0, 0, 0.5], ["Pd", "4e", 0, 0, 0.2495], ["Pt", "8g", 0, 0.5, 0.1225]], "relaxed_in": "r²SCAN", "starting_structure": "a calculated one from the Alexandria database"}, "ground_state": {"method": "r²SCAN", "program": "our DFT code", "energy_above_hull_meV_per_atom": 35, "magnetic_order": "antiferromagnetic"}, "notes_on_the_results": {"notes": ["By Löwdin's projections in our DFT code, Pt's d orbitals hold 8.94 electrons, and dxy + dx²−y² − (dxz + dyz)/2 − dz² is −0.01, with z along the axis of Vzz. These counts move charge from anions to cations, so they compare only between sites with like neighbours, and to about 0.03 electron. A positive imbalance makes Vzz more positive, but uneven p orbitals, which aren't counted, often outweigh it.", "The gradient at Pd1, Pd2 and Pt is what is left of large parts that cancel. In our repeats of gradients over 0.3 × 10²¹ V/m² that passed our other checks, our DFT code's and VASP's sizes differed by over a quarter at 3 of 36 sites of Pd.", "At Ru, Pd1 and Pd2, a coarser mesh of k-points may change the gradient by up to a quarter, or by 0.04 × 10²¹ V/m² where it is small.", "The gradients are those of the magnetic state, whose order, uneven filling of the orbitals or slight distortion can give a site a gradient or an asymmetry that the structure's symmetry forbids. Where it makes a site's atoms differ, the largest is given. Vzz runs from −2.51 to −1.76 at Pt. An NQR line leaves out the hyperfine field of that order, which would split it.", "Where the asymmetry is near 1, Vzz's sign and axis say little."]}, "run_times": {"this_property": ["Our DFT code, r²SCAN single point with electric field gradients (16 atoms, 864 k-points, spin-polarised): 5.8 min on 16 vCPUs (Intel Xeon).", "Our DFT code, r²SCAN single point with electric field gradients on a coarser k-mesh as a check (16 atoms, 450 k-points, spin-polarised): 3.0 min on 16 vCPUs (Intel Xeon).", "Our DFT code, r²SCAN single point (16 atoms, 450 k-points, spin-polarised): 74 s on 16 vCPUs (Intel Xeon).", "Together these used 2.7 vCPU-hours."]}}